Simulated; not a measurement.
{"material": "amorphous Ta₀.₇P₀.₃O₂.₅ on InGaSb₂", "family": "amorphous insulators on silicon, germanium and other cubic channels", "design": {"channel": "InGaSb2", "host": "Ta", "guest": "P", "share": 0.3, "nitrogen": 0}, "what": "one cell of amorphous Ta₀.₇P₀.₃O₂.₅", "formula": "Ta21O75P9", "method": "Quenched from the melt with the learned potential PET-MAD, which also gave the vibrations, and relaxed with its cell in r²SCAN (our DFT code). The gap with vibrations is from one snapshot, so its difference from the gap at rest is noisy. A gap is at Γ. It passes over one filled level for every 20 anions, and up to as many empty ones that are spread over fewer than ten atoms. The optical permittivity is from r²SCAN in VASP.", "check_against_measurements": {"summary": "This method failed its check, against internal photoemission from one group on 12 channels and photoemission from seven groups on silicon. Between channels, a change in the insulator's conduction edge over the channel's valence edge was 0.68 eV off (root mean square), where 0.5 was allowed and predicting no change gives 0.70. A change of insulator was 0.69 eV off for electrons, against 0.64, and 0.87 for holes, against 0.92. Without silica, both were about twice as far off as predicting no change. Against internal photoemission, the conduction edges of insulators other than silica lay 0.5 eV too low on silicon, on average, and 0.5 eV too high on germanium. Barriers for holes were 0.7 eV too high on average, and Al₂O₃'s and HfO₂'s on silicon 0.9 to 2.3 eV too high. Nine of the alloy channels weren't compared, SiGe among them. The channel's gap, which the barrier for electrons subtracts, is unchecked, as are the density, the permittivity and the bonds.", "properties": {}}, "caveats": ["By our own rule, a cell is partly crystallised if its cations' strongest Bragg peak is over half a perfect crystal's. Glassy ones have 0.15 to 0.4 of it, and some lie between.", "The hybrid's gaps of these glasses can miss those of real films by about 2 eV either way. Silica's is 9.9 eV against a measured 8.9 (Afanas'ev and Stesmans, 2000)."], "quench_ps": 13.8, "partly_crystallised": false, "density_g_cm3": 4.852, "optical_permittivity_zz": 3.061, "gap_ev": {"r2scan": 3.607, "hse06": 4.67, "dielectric_dependent_pbe0": 5.989, "dielectric_dependent_pbe0_with_vibrations": 5.948}, "cations": {"P": {"anions_around": 4.0, "median_bond_angstrom": 1.536}, "Ta": {"anions_around": 5.571, "median_bond_angstrom": 1.948}}, "largest_force_left_ev_angstrom": 0.027, "structure_from_learned_potential": {"lattice_angstrom": [[12.22, 0.0, 0.0], [0.0, 12.22, 0.0], [0.0, 0.0, 12.22]], "sites_fractional": [["O", 0.1903, 0.8653, 0.5737], ["O", 0.8458, 0.501, 0.6387], ["O", 0.0889, 0.5439, 0.4274], ["O", 0.4652, 0.457, 0.1032], ["O", 0.0175, 0.7506, 0.4104], ["O", 0.2549, 0.05, 0.9344], ["Ta", 0.5799, 0.1335, 0.965], ["Ta", 0.5843, 0.3783, 0.0389], ["Ta", 0.6897, 0.7695, 0.4481], ["Ta", 0.1252, 0.5073, 0.8457], ["Ta", 0.1388, 0.8476, 0.4315], ["P", 0.7433, 0.012, 0.3397], ["Ta", 0.963, 0.2663, 0.3125], ["O", 0.4324, 0.6429, 0.0102], ["O", 0.4455, 0.5776, 0.7805], ["O", 0.691, 0.649, 0.5442], ["Ta", 0.4212, 0.8554, 0.3611], ["O", 0.003, 0.1005, 0.2504], ["O", 0.1461, 0.9946, 0.0951], ["Ta", 0.1332, 0.3465, 0.076], ["O", 0.1444, 0.8788, 0.2637], ["O", 0.8215, 0.7159, 0.3727], ["O", 0.7127, 0.8687, 0.5525], ["P", 0.511, 0.4643, 0.7741], ["O", 0.4427, 0.196, 0.4289], ["O", 0.6394, 0.3273, 0.1735], ["O", 0.6223, 0.6951, 0.7636], ["O", 0.8408, 0.0045, 0.4204], ["O", 0.3701, 0.8349, 0.2168], ["O", 0.4506, 0.9847, 0.7359], ["O", 0.409, 0.9466, 0.5044], ["Ta", 0.7352, 0.2014, 0.1438], ["O", 0.5601, 0.4716, 0.8948], ["Ta", 0.8751, 0.0605, 0.9457], ["O", 0.291, 0.8439, 0.0089], ["O", 0.7812, 0.5642, 0.85], ["O", 0.1921, 0.545, 0.7278], ["O", 0.479, 0.9889, 0.3193], ["Ta", 0.0131, 0.9685, 0.1872], ["O", 0.692, 0.2584, 0.9909], ["O", 0.6563, 0.9516, 0.7369], ["O", 0.9266, 0.4128, 0.378], ["O", 0.4916, 0.2621, 0.9849], ["Ta", 0.5194, 0.6715, 0.8852], ["O", 0.2643, 0.6516, 0.1585], ["O", 0.8734, 0.302, 0.6675], ["O", 0.0864, 0.7633, 0.0907], ["P", 0.7494, 0.5852, 0.9692], ["O", 0.58, 0.1316, 0.7988], ["O", 0.8724, 0.9444, 0.8268], ["P", 0.5667, 0.0375, 0.7191], ["O", 0.2578, 0.408, 0.1352], ["O", 0.1014, 0.3338, 0.3894], ["Ta", 0.0025, 0.6342, 0.0643], ["O", 0.8842, 0.1725, 0.8223], ["O", 0.2507, 0.0841, 0.6275], ["O", 0.0243, 0.3043, 0.1742], ["O", 0.8189, 0.7434, 0.7087], ["O", 0.7786, 0.0534, 0.229], ["O", 0.0434, 0.6257, 0.9151], ["Ta", 0.3061, 0.9559, 0.6361], ["O", 0.0167, 0.4055, 0.5648], ["O", 0.8636, 0.17, 0.0579], ["O", 0.2815, 0.7944, 0.4019], ["O", 0.4629, 0.8106, 0.8741], ["O", 0.948, 0.1871, 0.4477], ["Ta", 0.3346, 0.5379, 0.0732], ["Ta", 0.2344, 0.8021, 0.1428], ["Ta", 0.8074, 0.8931, 0.6991], ["O", 0.115, 0.3628, 0.9266], ["O", 0.2542, 0.5268, 0.9467], ["O", 0.9271, 0.9606, 0.0629], ["P", 0.0409, 0.4351, 0.4344], ["O", 0.925, 0.8576, 0.2662], ["O", 0.8182, 0.1043, 0.634], ["P", 0.8966, 0.1778, 0.6999], ["O", 0.9267, 0.9191, 0.6052], ["P", 0.9305, 0.7418, 0.3162], ["O", 0.724, 0.0502, 0.9446], ["O", 0.6097, 0.1112, 0.1177], ["O", 0.6553, 0.6701, 0.9749], ["P", 0.1552, 0.0833, 0.0004], ["O", 0.0082, 0.1404, 0.6536], ["O", 0.5668, 0.0804, 0.6019], ["Ta", 0.3621, 0.9294, 0.898], ["O", 0.1797, 0.1926, 0.0587], ["O", 0.848, 0.6384, 0.0305], ["O", 0.0735, 0.9883, 0.4432], ["O", 0.8195, 0.2597, 0.2664], ["O", 0.957, 0.6574, 0.2311], ["O", 0.0597, 0.501, 0.0951], ["Ta", 0.9537, 0.0532, 0.5209], ["O", 0.6954, 0.8961, 0.3346], ["O", 0.6152, 0.4908, 0.7007], ["O", 0.05, 0.0872, 0.9365], ["Ta", 0.5128, 0.0772, 0.45], ["Ta", 0.725, 0.6069, 0.6953], ["P", 0.9344, 0.4173, 0.6597], ["O", 0.4498, 0.3673, 0.7439], ["O", 0.9944, 0.4378, 0.7649], ["O", 0.2711, 0.8987, 0.7779], ["O", 0.5376, 0.7624, 0.4011], ["O", 0.4702, 0.0213, 0.9599], ["O", 0.6611, 0.0944, 0.3902], ["O", 0.7181, 0.4832, 0.0331]]}, "structure_after_r2scan": {"lattice_angstrom": [[12.264, 0.114, -0.237], [0.114, 11.917, -0.233], [-0.237, -0.233, 12.371]], "sites_fractional": [["O", 0.2045, 0.8562, 0.5665], ["O", 0.8401, 0.4972, 0.6389], ["O", 0.0957, 0.5416, 0.4812], ["O", 0.4751, 0.4646, 0.0959], ["O", 0.0256, 0.7357, 0.3957], ["O", 0.2569, 0.0564, 0.952], ["Ta", 0.5831, 0.1313, 0.969], ["Ta", 0.5954, 0.3861, 0.0299], ["Ta", 0.6915, 0.7688, 0.4384], ["Ta", 0.1158, 0.4857, 0.8553], ["Ta", 0.1451, 0.8356, 0.4251], ["P", 0.7433, 0.0168, 0.3436], ["Ta", 0.9745, 0.2691, 0.3269], ["O", 0.4274, 0.643, 0.9916], ["O", 0.4403, 0.5595, 0.7626], ["O", 0.6891, 0.6478, 0.5333], ["Ta", 0.4225, 0.8631, 0.3588], ["O", 0.0083, 0.1018, 0.2547], ["O", 0.1493, 0.9858, 0.1012], ["Ta", 0.1338, 0.353, 0.0891], ["O", 0.1444, 0.8786, 0.2669], ["O", 0.8252, 0.7156, 0.3682], ["O", 0.7136, 0.8718, 0.5446], ["P", 0.5164, 0.4486, 0.7597], ["O", 0.4468, 0.2132, 0.4378], ["O", 0.6541, 0.344, 0.1671], ["O", 0.6069, 0.6921, 0.7478], ["O", 0.8411, 0.0016, 0.4251], ["O", 0.3614, 0.8568, 0.2133], ["O", 0.4507, 0.9903, 0.7282], ["O", 0.4113, 0.9533, 0.5007], ["Ta", 0.7455, 0.2094, 0.1486], ["O", 0.5634, 0.4688, 0.8818], ["Ta", 0.8773, 0.057, 0.95], ["O", 0.2894, 0.8436, 0.9984], ["O", 0.7731, 0.5684, 0.8387], ["O", 0.1775, 0.4927, 0.7341], ["O", 0.479, 1.0, 0.3228], ["Ta", 0.014, 0.9638, 0.1915], ["O", 0.697, 0.2591, 0.99], ["O", 0.6551, 0.9484, 0.7329], ["O", 0.9358, 0.4178, 0.4008], ["O", 0.4971, 0.2658, 0.9835], ["Ta", 0.5081, 0.6644, 0.8664], ["O", 0.2698, 0.6619, 0.1473], ["O", 0.8577, 0.2941, 0.6722], ["O", 0.0797, 0.7706, 0.0923], ["P", 0.7447, 0.5977, 0.9551], ["O", 0.5842, 0.1325, 0.8048], ["O", 0.8751, 0.9442, 0.8259], ["P", 0.5667, 0.0402, 0.7187], ["O", 0.2633, 0.4163, 0.1362], ["O", 0.1076, 0.3292, 0.4199], ["Ta", 0.9967, 0.6423, 0.0527], ["O", 0.8817, 0.1724, 0.8302], ["O", 0.2443, 0.0907, 0.6031], ["O", 0.0419, 0.3185, 0.2009], ["O", 0.808, 0.7437, 0.7042], ["O", 0.7804, 0.0621, 0.2387], ["O", 0.0427, 0.6252, 0.9099], ["Ta", 0.3074, 0.9649, 0.6291], ["O", 0.0122, 0.3894, 0.59], ["O", 0.8698, 0.1747, 0.064], ["O", 0.2894, 0.7902, 0.3925], ["O", 0.4403, 0.8031, 0.8498], ["O", 0.9519, 0.1822, 0.4535], ["Ta", 0.34, 0.5414, 0.0662], ["Ta", 0.2342, 0.8157, 0.1328], ["Ta", 0.808, 0.8973, 0.6937], ["O", 0.1152, 0.3458, 0.9375], ["O", 0.2519, 0.5181, 0.9454], ["O", 0.9277, 0.9563, 0.0643], ["P", 0.0461, 0.4319, 0.4694], ["O", 0.9246, 0.8583, 0.2672], ["O", 0.8115, 0.0909, 0.6444], ["P", 0.8886, 0.1707, 0.7091], ["O", 0.9292, 0.9116, 0.6051], ["P", 0.9295, 0.7372, 0.3085], ["O", 0.7278, 0.0446, 0.9516], ["O", 0.6161, 0.1209, 0.1202], ["O", 0.6452, 0.6791, 0.9586], ["P", 0.1556, 0.0823, 0.0148], ["O", 0.0005, 0.1363, 0.6637], ["O", 0.5682, 0.0885, 0.6062], ["Ta", 0.3559, 0.9328, 0.8937], ["O", 0.174, 0.1903, 0.0829], ["O", 0.8431, 0.6595, 0.0128], ["O", 0.0729, 0.9774, 0.4469], ["O", 0.832, 0.2721, 0.2703], ["O", 0.9461, 0.6533, 0.2171], ["O", 0.0537, 0.504, 0.0862], ["Ta", 0.9581, 0.0468, 0.5252], ["O", 0.6944, 0.8996, 0.3293], ["O", 0.6152, 0.4794, 0.6887], ["O", 0.0507, 0.0832, 0.9476], ["Ta", 0.5162, 0.0895, 0.4539], ["Ta", 0.7158, 0.6067, 0.6836], ["P", 0.9227, 0.4088, 0.6725], ["O", 0.465, 0.3424, 0.7319], ["O", 0.9721, 0.4282, 0.7849], ["O", 0.262, 0.9296, 0.7715], ["O", 0.5395, 0.7637, 0.387], ["O", 0.4744, 0.0165, 0.9543], ["O", 0.6632, 0.1026, 0.3968], ["O", 0.7229, 0.4962, 0.0221]]}, "run_times": ["r²SCAN and HSE06 on the channel's crystal in our DFT code (8 atoms): 296 s on 16 vCPUs (Intel Xeon).", "melt, quench and vibrations of the glass with PET-MAD, 6 runs (105 atoms): 1,186 to 1,490 s each on 4 vCPUs (Intel Xeon).", "r²SCAN relaxation of the glass in our DFT code, 6 runs (105 atoms): 248 to 983 s each on 16 vCPUs (AMD EPYC, Intel Xeon).", "levels of the glass in our DFT code, once with HSE06 and twice with dielectric-dependent PBE0, 6 runs (105 atoms): 275 to 430 s each on 16 vCPUs (AMD EPYC, Intel Xeon).", "melt and quench of the insulator on the channel with PET-MAD, 10 runs (261 atoms): 1,205 to 3,281 s each on 16 vCPUs (AMD EPYC).", "r²SCAN relaxation of the stack in our DFT code, 10 runs (261 atoms): 444 to 1,252 s each on 16 vCPUs (AMD EPYC, Intel Xeon)."]}